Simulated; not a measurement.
{"formula": "Sc10In3Sb3", "space_group": "P-62m", "property": "relaxed structure and formation energy", "method": {"name": "r²SCAN", "program": "dft", "known_error": "On alloys and other crystals with few anions or none in our tests, it missed measured formation enthalpies by 0.05 eV per atom and volumes by 1.5% on average. Its competing phases and elements may have used any of our builds. Put on one zero, their energies agreed within 0.13 meV per atom in nine of ten, but about one magnetic run in fifty ended in another state."}, "notes": ["A learned potential took the relaxation's first steps, and DFT finished it. No distortion of lower symmetry was looked for, except any that an order of spins or orbitals brings, so the crystal may be unstable against one.", "The values with spin–orbit coupling rest on a further run, with no atom moved and the spins started along c. All the others leave it out.", "The hull is built from a list of measured and predicted phases of these elements, in the same method. Most of those were relaxed by a learned potential and then loosely by DFT, which in a few left the potential's cell as it was.", "In our tests the cohesive energies of 22 transition metals missed by 0.4 eV per atom on average, and a compound carries its elements' errors in proportion.", "The states at the Fermi level are averaged over about 0.1 eV.", "A label such as Sc1 counts that element's sites, in the structure's order.", "Our list of phases has no other structure of this formula, so none was compared."], "caution": "Some of these results are doubtful; see the notes after them.", "values": {"formation_energy_eV_per_atom": -0.736, "energy_above_hull_meV_per_atom": 0, "cohesive_energy_eV_per_atom": 4.18, "band_gap_eV": 0.0, "states_at_fermi_level_per_eV_per_atom": 0.51, "unenhanced_sommerfeld_coefficient_mJ_per_K2_per_mol_of_atoms": 1.21, "density_g_per_cm3": 5.15, "volume_Å3_per_atom": 23.34, "magnetic_order": "ferromagnetic", "kind_of_order_is_decided_in_this_method": false, "net_moment_μB_per_formula_unit": 1.22, "formation_energy_with_spin_orbit_eV_per_atom": -0.737, "band_gap_with_spin_orbit_eV": 0.0, "states_at_fermi_level_with_spin_orbit_per_eV_per_atom": 0.51, "dimensions_of_bonding": 3, "is_polar": false, "nearest_neighbours_Å": {"Sc–In": 2.89, "Sc–Sb": 2.89}, "neighbours": {"Sc1": "3 In (2 at 2.89 and 1 at 3.11 Å), 2 Sb at 3.32 Å and 10 Sc (2 at 3.45, 4 at 3.62 and 4 at 3.64 Å)", "Sc2": "3 Sb (2 at 2.89 and 1 at 3.11 Å), 2 In at 3.32 Å and 10 Sc (2 at 3.45, 4 at 3.63 and 4 at 3.64 Å)", "Sc3": "3 In at 2.99 Å, 8 Sc (2 at 3.00 to 3.08 and 6 at 3.62 to 3.63 Å) and 3 Sb at 3.01 Å", "In": "9 Sc at 2.89 to 3.32 Å and 2 Sb at 3.53 Å", "Sb": "9 Sc at 2.89 to 3.32 Å and 2 In at 3.53 Å"}, "lowest_mixture_of_other_formulas": [{"formula": "Sc5Sb3", "space_group": "Pnma", "share_of_atoms": 0.5, "formation_energy_eV_per_atom": -0.973, "structure_is_from": "the Materials Project"}, {"formula": "Sc2In", "space_group": "P6_3/mmc", "share_of_atoms": 0.375, "formation_energy_eV_per_atom": -0.477, "structure_is_from": "the Materials Project"}, {"formula": "ScIn", "space_group": "P4/mmm", "share_of_atoms": 0.125, "formation_energy_eV_per_atom": -0.556, "structure_is_from": "the Materials Project"}], "energy_above_that_mixture_meV_per_atom": -1}, "structure": {"cell": {"a": 8.416, "c": 6.088}, "sites": [["Sc", "3f", 0.2366, 0, 0], ["Sc", "3g", 0.7635, 0, 0.5], ["Sc", "4h", "1/3", "2/3", 0.2467], ["In", "3f", 0.6063, 0, 0], ["Sb", "3g", 0.3942, 0, 0.5]], "relaxed_in": "r²SCAN", "before_relaxation": {"source": "a calculated one, made by putting other elements into a structure from the Materials Project or the Crystallography Open Database and relaxing it with the learned potential PET-OMat", "space_group": "P-62m", "cell": {"a": 8.455, "c": 6.087}, "sites": [["Sc", "3f", 0.2373, 0, 0], ["Sc", "3g", 0.7632, 0, 0.5], ["Sc", "4h", "1/3", "2/3", 0.2483], ["In", "3f", 0.6063, 0, 0], ["Sb", "3g", 0.3938, 0, 0.5]]}}, "notes_on_the_results": {"notes": ["The formation energy is relative to hcp Sc (ferromagnetic in r²SCAN, unlike the real metal; the moments lower that metal by about 40 meV per Sc atom), tetragonal In and rhombohedral Sb.", "The relaxed crystal is itself among the listed phases, one built by analogy with a form of Y₁₀In₃Sb₃.", "The magnetic order is undecided, since a rougher run with opposed spins, which are slight within the atomic spheres, ended near or below parallel spins and wasn't followed up. DFT often gives a metal weak moments that the real one lacks, so this one's may not be real."]}, "run_times": {"relaxation_and_ground_state": ["The learned potential PET-MAD, first guess at the structure, which DFT may not use (16 atoms): 14 s on 4 vCPUs (AMD EPYC).", "r²SCAN single point, 3 runs (16 atoms): from 21 s (175 k-points, light settings) to 50 s (36 k-points, spin-polarised) on 4 vCPUs (AMD EPYC), summing to 1.9 min.", "r²SCAN single point, 10 runs (spin-polarised): from 18 s (16 atoms, 175 k-points, light settings) to 4.3 min (32 atoms, 144 k-points, light settings) on 16 vCPUs (AMD EPYC), summing to 12 min.", "r²SCAN relaxation (16 atoms, 150 k-points, spin-polarised, 5 steps): 37 s on 16 vCPUs (AMD EPYC).", "r²SCAN single point with band energies (16 atoms, 288 k-points, bands at 78 k-points, spin-polarised): 81 s on 16 vCPUs (AMD EPYC).", "r²SCAN single point with density of states (16 atoms, 80 k-points, 640-point k-mesh for the density of states, spin-polarised): 29 s on 16 vCPUs (AMD EPYC).", "r²SCAN+SOC single point with density of states (16 atoms, 80 k-points, 640-point k-mesh for the density of states): 1.7 min on 16 vCPUs (AMD EPYC).", "Together these used 4.4 vCPU-hours."]}}